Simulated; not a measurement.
{"formula": "KSr3IrO6", "space_group": "R-3c", "property": "electric field gradients and quadrupole couplings", "method": {"name": "r²SCAN", "program": "dft", "known_error": "These runs use the DFT code's usual PAW data, as the ground state did."}, "notes": ["The gradients are for atoms at rest. Vzz is the tensor's principal value of largest size. A coupling is the size of eQVzz/h, for the isotope's tabulated quadrupole moment Q (Stone, IAEA, INDC(NDS)-0833, 2021).", "Spin–orbit coupling is left out, which can move the gradients at and beside Ir. In our tests it moved some heavy elements' by next to nothing, and Bi's in Bi₂Se₃ by over half.", "The gradients are those of the magnetic state, whose order, uneven filling of the orbitals or slight distortion can give a site a gradient or an asymmetry that the structure's symmetry forbids. Where it makes a site's atoms differ, the largest is given. An NQR line leaves out the hyperfine field of that order, which would split it.", "The gradient at Ir depends on how its open d shell is filled, which spin–orbit coupling, left out here, can change. In our tests on four salts of Fe with nearly degenerate d orbitals, the splittings were mostly 1.6 to 3 times too large.", "The remaining notes are on the crystal's structure and ground state.", "The ground state's two gaps alone don't show whether spin–orbit coupling has inverted the bands.", "The magnetic orders were compared without spin–orbit coupling, which is strong on Ir, and can change which is lowest.", "r²SCAN can choose the wrong magnetic order, or give one to a crystal that really has none."], "caution": "The crystal's structure or ground state is in some doubt; see the notes after the results.", "values": {"sites": {"K": {"Vzz_1e21_V_per_m2": -7.35, "asymmetry": 0.0, "isotope": "39K", "quadrupole_coupling_size_MHz": 10.7, "highest_NQR_line_MHz": 5.36}, "Sr": {"Vzz_1e21_V_per_m2": -9.48, "asymmetry": 0.29, "isotope": "87Sr", "quadrupole_coupling_size_MHz": 69.9, "highest_NQR_line_MHz": 11.6}, "Ir": {"Vzz_1e21_V_per_m2": -37.0, "asymmetry": 0.0, "Vzz_axis": "along c", "isotope": "191Ir", "quadrupole_coupling_size_MHz": 731, "highest_NQR_line_MHz": 365}, "O": {"Vzz_1e21_V_per_m2": 8.9, "asymmetry": 0.5, "isotope": "17O", "quadrupole_coupling_size_MHz": 5.51, "highest_NQR_line_MHz": 1.58}}}, "structure": {"cell": {"a": 9.627, "c": 12.212}, "sites": [["K", "6a", 0, 0, 0.25], ["Sr", "18e", 0.3598, 0, 0.25], ["Ir", "6b", 0, 0, 0], ["O", "36f", 0.0277, 0.1857, 0.4096]], "relaxed_in": "r²SCAN", "starting_structure": "a calculated one from the Open Quantum Materials Database"}, "ground_state": {"method": "r²SCAN", "program": "dft", "energy_above_hull_meV_per_atom": 0, "magnetic_order": "antiferromagnetic"}, "notes_on_the_results": {"notes": ["By Löwdin's projections in the DFT code, Ir's d orbitals hold 6.83 electrons, and dxy + dx²−y² − (dxz + dyz)/2 − dz² is −0.52, with z along the axis of Vzz. These counts move charge from anions to cations, so they compare only between sites with like neighbours, and to about 0.03 electron. A positive imbalance makes Vzz more positive, but uneven p orbitals, which aren't counted, often outweigh it.", "The gradient at Ir is less sure than the known error says.", "The remaining notes are on the crystal's structure and ground state.", "Without a U, the gap in r²SCAN of a compound with moments on an open d shell can be several times too narrow.", "By the formula's charges, its Ir has four 5d electrons, and in an octahedron spin–orbit coupling usually leaves such an ion with no moment (J = 0). So the real crystal may well have no moments on Ir, and no order of them. In our tests K₂OsBr₆ and Ba₂YIrO₆ kept their moments even with the coupling, though both are really non-magnetic (Warzanowski et al., doi:10.1103/PhysRevB.108.125120, 2023; and Hammerath et al., arXiv:1707.06027, 2017)."]}, "run_times": {"this_property": ["r²SCAN single point with electric field gradients (22 atoms, 112 k-points, spin-polarised): 2.1 min on 4 vCPUs (Intel Xeon).", "r²SCAN single point (22 atoms, 112 k-points, spin-polarised): 36 s on 16 vCPUs (Intel Xeon).", "Together these used 18 vCPU-minutes."]}}